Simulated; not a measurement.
{"formula": "BaCu2SnSeS3", "space_group": "P1", "property": "phonon spectrum", "method": {"name": "harmonic phonons by finite displacements in r²SCAN+rVV10", "program": "The DFT code for the forces and phonopy 4.13 for the dynamical matrices, with our own scripts for the force constants, their interpolation and the sums", "known_error": "In our tests of r²SCAN on insulators without moments, the highest optical frequency at Γ, without any longitudinal shift, was typically 1.3% from the measured one (91 crystals) and the entropy at 298 K 1.2% (62), with nine in ten within about 6 and 4%, but one soft polar mode was 30% too low. Those tests had phonopy's usual interpolation, and not this one, which hasn't been tested against measurement. It's least sure for the softest sound waves, which it can make too stiff or too soft, and so for the displacements, above all in layers, chains or molecules."}, "notes": ["The force constants are from frozen waves at 8 distinct wavevectors, on a superlattice that is at least 12 Å across.", "The LO–TO splitting is from Born charges and ε∞ found by perturbation theory with r²SCAN.", "The optical frequencies at Γ are without the shift of the longitudinal modes.", "The sums over the modes are given whether or not the crystal survives to each temperature, and leave out anharmonicity and thermal expansion.", "An instability between the calculated wavevectors could be missed, as could a weak one to a uniform strain.", "The Debye temperature is that of a Debye spectrum with the same mean frequency, and can lie far from the usual one, which rests on the sound waves.", "Wavevectors q are in the reciprocal axes of the conventional cell.", "The values leave out spin–orbit coupling.", "The remaining notes are on the crystal's structure and ground state.", "r²SCAN+rVV10 puts Cu's and Ag's filled d levels too high, so such a compound's gap is typically 0.6 to 1.1 eV too narrow, and can close."], "caution": "The crystal's structure or ground state is in some doubt; see the notes after the results.", "values": {"has_imaginary_modes": false, "highest_frequency_cm-1": 375, "optical_frequencies_at_gamma_cm-1": [47, 55, 65, 76, 83, 89, 100, 130, 136, 143, 147, 159, 176, 202, 233, 284, 299, 309, 324, 347, 371], "highest_longitudinal_frequency_at_gamma_cm-1": 375, "frequencies_at_zone_boundary_cm-1": {"q = (1/2, 1/2, 1/2)": [30, 39, 47, 61, 71, 73, 80, 86, 94, 100, 123, 135, 144, 149, 153, 182, 210, 234, 282, 299, 314, 330, 357, 359], "q = (0, 0, 1/2)": [31, 45, 49, 60, 67, 75, 81, 84, 100, 107, 117, 131, 139, 152, 157, 174, 211, 233, 284, 306, 312, 330, 354, 359], "q = (0, 1/2, 0)": [36, 41, 52, 56, 59, 66, 71, 86, 93, 105, 128, 132, 143, 150, 164, 182, 205, 240, 284, 299, 310, 328, 349, 372], "q = (1/2, 0, 1/2)": [37, 47, 56, 60, 66, 76, 80, 86, 89, 99, 117, 133, 146, 151, 153, 186, 213, 237, 284, 297, 314, 329, 356, 360], "q = (0, 1/2, 1/2)": [40, 47, 57, 59, 66, 74, 76, 88, 97, 103, 112, 128, 138, 152, 161, 178, 208, 230, 285, 305, 312, 332, 356, 359], "q = (1/2, 0, 0)": [44, 49, 59, 63, 67, 72, 82, 85, 88, 106, 118, 126, 142, 152, 159, 183, 205, 232, 281, 306, 311, 334, 351, 365], "q = (1/2, 1/2, 0)": [48, 57, 61, 64, 68, 71, 85, 87, 92, 107, 115, 129, 142, 153, 159, 188, 208, 237, 279, 305, 310, 338, 349, 366]}, "dispersion_cm-1": {"(ζ, 0, 0)": {"ζ = 0": [0, 0, 0, 48, 55, 65, 76, 83, 89, 100, 131, 138, 146, 147, 159, 186, 205, 235, 286, 309, 316, 325, 348, 374], "ζ = 1/8*": [14, 20, 29, 50, 57, 67, 76, 83, 89, 97, 132, 137, 144, 148, 160, 186, 204, 235, 285, 309, 314, 327, 348, 373], "ζ = 1/4*": [26, 37, 46, 60, 64, 70, 77, 84, 87, 92, 128, 135, 143, 150, 160, 185, 204, 234, 283, 308, 312, 331, 348, 370], "ζ = 3/8*": [37, 48, 55, 63, 67, 73, 81, 85, 87, 97, 122, 130, 143, 152, 159, 183, 205, 232, 282, 307, 312, 333, 349, 367], "ζ = 1/2": [44, 49, 59, 63, 67, 72, 82, 85, 88, 106, 118, 126, 142, 152, 159, 183, 205, 232, 281, 306, 311, 334, 351, 365]}, "(0, ζ, 0)": {"ζ = 0": [0, 0, 0, 47, 56, 65, 77, 84, 92, 102, 131, 136, 143, 147, 165, 190, 204, 239, 284, 300, 310, 329, 350, 371], "ζ = 1/8*": [13, 16, 24, 48, 56, 65, 76, 84, 92, 101, 130, 136, 143, 148, 165, 189, 204, 239, 284, 300, 310, 329, 350, 371], "ζ = 1/4*": [24, 29, 43, 50, 56, 65, 74, 84, 95, 100, 129, 134, 143, 149, 165, 186, 205, 240, 284, 300, 310, 329, 349, 371], "ζ = 3/8*": [32, 38, 51, 55, 56, 66, 72, 86, 95, 102, 128, 133, 143, 149, 165, 183, 205, 240, 284, 299, 310, 329, 349, 372], "ζ = 1/2": [36, 41, 52, 56, 59, 66, 71, 86, 93, 105, 128, 132, 143, 150, 164, 182, 205, 240, 284, 299, 310, 328, 349, 372]}, "(0, 0, ζ)": {"ζ = 0": [0, 0, 0, 48, 55, 65, 76, 84, 90, 100, 131, 141, 144, 148, 160, 176, 203, 238, 285, 302, 312, 327, 350, 372], "ζ = 1/8*": [18, 19, 37, 47, 57, 65, 75, 85, 90, 99, 129, 136, 143, 150, 160, 176, 204, 238, 286, 302, 310, 329, 350, 371], "ζ = 1/4*": [30, 34, 45, 63, 64, 68, 74, 85, 92, 96, 125, 130, 142, 151, 161, 176, 206, 236, 286, 302, 309, 332, 350, 367], "ζ = 3/8*": [32, 43, 47, 61, 67, 75, 82, 85, 96, 100, 120, 130, 140, 151, 159, 175, 210, 234, 285, 304, 310, 331, 352, 362], "ζ = 1/2": [31, 45, 49, 60, 67, 75, 81, 84, 100, 107, 117, 131, 139, 152, 157, 174, 211, 233, 284, 306, 312, 330, 354, 359]}}, "density_of_states": {"bin_width_cm-1": 20, "percent_of_modes": [0, 3, 12, 13, 12, 3, 8, 11, 2, 3, 4, 4, 0, 0, 5, 8, 4, 5, 4]}, "mean_frequency_cm-1": 165, "mean_frequency_by_element_cm-1": {"Ba": 83, "Cu": 117, "Sn": 142, "Se": 140, "S": 240}, "debye_temperature_of_the_mean_frequency_K": 317, "widest_gap_cm-1": 38, "branch_groups": [{"branches": 16, "range_cm-1": [0, 196], "kinetic_energy_percent": {"Cu": 31, "S": 24, "Ba": 19, "Sn": 14, "Se": 13}}, {"branches": 1, "range_cm-1": [202, 214], "kinetic_energy_percent": {"Se": 40, "Cu": 36, "Sn": 12, "S": 11}}, {"branches": 1, "range_cm-1": [230, 241], "kinetic_energy_percent": {"Se": 57, "Sn": 23, "Cu": 11}}, {"branches": 1, "range_cm-1": [279, 286], "kinetic_energy_percent": {"S": 80, "Cu": 16}}, {"branches": 2, "range_cm-1": [297, 316], "kinetic_energy_percent": {"S": 81, "Cu": 15}}, {"branches": 1, "range_cm-1": [324, 338], "kinetic_energy_percent": {"S": 85}}, {"branches": 2, "range_cm-1": [346, 375], "kinetic_energy_percent": {"S": 84, "Sn": 12}}], "zero_point_energy_meV_per_atom": 30.7, "vibrational_free_energy_meV_per_atom": {"50 K": 30, "100 K": 24, "200 K": 1, "298 K": -32, "600 K": -177, "1000 K": -429}, "vibrational_entropy_J_per_K_mol_atoms": {"50 K": 6.0, "100 K": 14.9, "200 K": 28.1, "298 K": 37.1, "600 K": 53.9, "1000 K": 66.5}, "isochoric_heat_capacity_J_per_K_mol_atoms": {"50 K": 9.4, "100 K": 16.1, "200 K": 21.6, "298 K": 23.3, "600 K": 24.5, "1000 K": 24.8}, "isochoric_specific_heat_at_298_K_J_per_g_K": 0.333, "mean_on_site_force_constant_N_per_m": {"Ba": 65, "Cu": 75, "Sn": 210, "Se": 114, "S": 128}, "rms_displacement_along_one_axis_at_298_K_Å": {"Ba": 0.114, "Cu": 0.148, "Sn": 0.108, "Se": 0.118, "S": 0.116}, "rms_displacement_along_one_axis_at_0_K_Å": {"Ba": 0.042, "Cu": 0.057, "Sn": 0.04, "Se": 0.046, "S": 0.055}, "rms_displacement_by_axis_at_298_K_Å": {"Ba": {"a": 0.116, "b": 0.113, "c": 0.127}, "Cu": {"a": 0.153, "b": 0.154, "c": 0.126}, "Sn": {"a": 0.099, "b": 0.118, "c": 0.099}, "Se": {"a": 0.124, "b": 0.125, "c": 0.123}, "S": {"a": 0.108, "b": 0.126, "c": 0.105}}}, "structure": {"cell": {"a": 6.273, "b": 6.442, "c": 6.338, "alpha": 60.68, "beta": 60.45, "gamma": 79.04}, "sites": [["Ba", "1a", 0, 0, 0], ["Cu", "1a", 0.1981, 0.6132, 0.6552], ["Cu", "1a", 0.7738, 0.3732, 0.4918], ["Sn", "1a", 0.4936, 0.4932, 0.0094], ["Se", "1a", 0.4927, 0.8483, 0.5853], ["S", "1a", 0.1379, 0.4909, 0.4174], ["S", "1a", 0.5048, 0.1598, 0.9288], ["S", "1a", 0.8502, 0.4955, 0.0648]], "relaxed_in": "r²SCAN+rVV10", "starting_structure": "a calculated one from the Open Quantum Materials Database"}, "ground_state": {"method": "r²SCAN+rVV10", "program": "dft", "energy_above_hull_meV_per_atom": 34, "magnetic_order": "none"}, "notes_on_the_results": {"notes": ["For the interpolation, each force constant, apart from the dipoles' part, which is summed by Ewald's method, is shared among its pair's periodic images, with weights that fall as the seventh power of their distance, and the shares are then adjusted to meet Born and Huang's conditions of rotational invariance and zero stress. That leaves the modes at the superlattice's own wavevectors as they were calculated.", "The zone's boundary is listed only where a wave doubles the cell. The softest mode there has 36% of its kinetic energy on Ba, 29% on Cu, 15% on Sn and 14% on S.", "The dispersion's lines are in the reciprocal axes of the conventional cell, and run from Γ up to the wave that doubles the primitive cell. A point with * is interpolated, which is least sure for the lowest branches, and can make a real mode imaginary, or an imaginary one real. At ζ = 0 the longitudinal modes have their shift for that direction.", "The remaining notes are on the crystal's structure and ground state.", "The crystal's relaxation moved far from the starting structure."]}, "run_times": {"this_property": ["r²SCAN+rVV10 single point, 226 runs: from 7 s (8 atoms, 192 k-points) to 56 s (16 atoms, 96 k-points) on 16 vCPUs, summing to 66 min.", "r²SCAN DFPT permittivity and Born charges with their ground state (8 atoms, 5×5×5 k-mesh, further k-points of its own for the field's response): 1.9 min on 16 vCPUs (AMD EPYC).", "phonopy, phonon spectrum and thermal properties from given force constants (8 atoms): 3 s on 4 vCPUs (AMD EPYC).", "phonopy, phonon spectrum and thermal properties from given force constants (8 atoms): 26 s on 1 vCPU (Intel Xeon).", "phonopy, phonon density of states from given force constants (8 atoms): 11 s on 1 vCPU (Intel Xeon).", "phonopy, phonon dispersion from given force constants (8 atoms): 1 s on 1 vCPU (Intel Xeon).", "Together these used 18 vCPU-hours."]}}